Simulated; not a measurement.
{"formula": "PbTe", "space_group": "Fm-3m", "property": "point defect", "of": {"defect": "F on Te's site"}, "method": {"name": "r²SCAN+rVV10 supercell at one k-point, searched from several starting structures in PBEsol, corrected for its size, and set against HSE06's band edges", "program": "VASP 6.6.1, with our DFT code for the band edges and the permittivity, and pydefect 0.10.1 for the correction", "known_error": "Twenty donors' levels were 0.15 eV from measured ones on average, but the seven deeper than 0.1 eV were 0.4 off and the worst 1.4; formation energies were 0.5 eV off for Schottky and Frenkel pairs, nearly all in halides, and a like calculation of neutral oxygen vacancies was 0.8 eV off."}, "notes": ["Charges from +1 to −1 were calculated, in a supercell of 54 atoms whose images lie 13.8 Å apart. There, at one mean-value k-point, away from Γ, VASP relaxed eight defect structures with PBEsol, and then, with r²SCAN+rVV10, the best at each charge that the defect held. A relaxation stops, often at its first step in the second functional, once it is predicted to gain under 4 meV more in the first or 8 meV in the second, and that gain is counted. One that runs out of steps may have up to 50 meV left. The size correction (after Kumagai and Oba) uses a static permittivity of over 200.", "F₂ is taken as no richer than at 1000 K and 1 bar, and all else is at 0 K.", "Only the nearest neighbours are listed, so longer bonds may be left out.", "The remaining notes are on the crystal's structure and ground state.", "The ground state's two gaps alone don't show whether spin–orbit coupling has inverted the bands.", "Without spin–orbit coupling, the gap in r²SCAN+rVV10 of a compound of Pb, Bi or Po can be far wider than the real one, as it is in PbTe and Bi₂Te₃.", "With spin–orbit coupling a gap in r²SCAN+rVV10 is usually too narrow, unless the bands are inverted, so it needn't be nearer the real one than the gap without."], "values": {"host_band_gap_eV": 1.15, "stable_charges": [1, -1], "transition_levels": [{"charges": "+1/-1", "above_valence_band_eV": 0.88, "below_conduction_band_eV": 0.27}], "formation_energy_with_fermi_level_at_valence_band_top_eV": {"+1": 0.43, "-1": 2.19}, "formation_energy_with_fermi_level_in_mid_gap_eV": 1.01, "growth_for_these_energies": {"favours_the_defect": "most", "chemical_potentials_from_elements_at_0_K_eV": {"F": -3.89, "Te": -0.98}, "in_equilibrium_with": ["elemental Pb", "solid PbF₂ from the Materials Project"]}}, "structure": {"cell": {"a": 6.49}, "sites": [["Pb", "4a", 0, 0, 0], ["Te", "4b", 0.5, 0.5, 0.5]], "relaxed_in": "r²SCAN+rVV10", "starting_structure": "a calculated one from the Materials Project"}, "ground_state": {"method": "r²SCAN+rVV10", "program": "our DFT code", "energy_above_hull_meV_per_atom": 0, "magnetic_order": "none"}, "repeats": [{"of": "the study of a defect", "report": ["With r²SCAN+rVV10, our DFT code recomputed the charge states that are stable or nearly so, on VASP's structures, with its own PAW files and elemental energies. The conditions of growth, the permittivity and HSE06's shift of the band edges weren't recomputed. Our DFT code's orbitals weren't examined, so VASP's runs decide which states count, and which of them move with a band edge. VASP's values are in brackets. Counting from the valence-band top, it has (+1/−1) at 0.88 eV (0.88 eV). The defect's formation energy in mid-gap is 1.05 eV (1.01 eV)."], "run_times": {"this_calculation": ["Our DFT code, r²SCAN+rVV10 single point, 3 runs (54 atoms, 1 k-point): from 15 s to 43 s (charged cell) on 4 vCPUs (AMD EPYC), summing to 1.7 min.", "pydefect, finite-size charge corrections, 2 runs: 2 s each on 4 vCPUs (AMD EPYC).", "Our DFT code, r²SCAN+rVV10 single point with band energies, 2 runs (2 atoms, 7×7×7 k-mesh): 4 s (bands at 26 k-points) and 5 s (bands at 4 k-points) on 4 vCPUs (AMD EPYC).", "Together these used 7.5 vCPU-minutes."]}}], "notes_on_the_results": {"notes": ["Aligned by the mean electrostatic potential, HSE06's valence-band top lies 0.13 eV below r²SCAN+rVV10's, and its conduction-band bottom level with r²SCAN+rVV10's, whose gap is 1.02 eV with the supercell's settings. These values leave out spin–orbit coupling, which narrows the ground state's gap by 0.93 eV. Unless it is said below, a deep level stays put while those edges move, so its depth changes by that edge's shift.", "The level (+1/−1) takes more than one electron at once (negative U), and there the charge 0 lies 0.27 eV higher by a hydrogen-like estimate.", "At a charge of +1, it has 3 Pb at 2.36 to 3.33 Å, where Te had 6 Pb at 3.25 Å (of which 3 Pb are now 3.69 to 4.25 Å away), and lies 1.0 Å off the site. At a charge of −1, it has 3 Pb at 2.45 to 2.57 Å, where Te had 6 Pb at 3.25 Å (of which 3 Pb are now 3.81 to 4.04 Å away), and lies 1.3 Å off the site, and one Pb atom has moved 0.9 Å towards the defect's site.", "The remaining notes are on the crystal's structure and ground state.", "The crystal's relaxation began in space group Pnma with 8 atoms in the primitive cell, and ended within 0.03 Å of the higher symmetry of space group Fm-3m."]}, "run_times": {"this_property": ["Our DFT code, r²SCAN single point, 2 runs (2 atoms): 5 s (5×5×5 k-mesh) and 5 s (8×8×8 k-mesh) on 4 vCPUs (AMD EPYC).", "Our DFT code, r²SCAN single point with band energies, 3 runs (2 atoms): from 5 s (7×7×7 k-mesh, bands at 4 k-points) to 6 s (5×5×5 k-mesh, bands at 13 k-points) on 4 vCPUs (AMD EPYC), summing to 17 s.", "Our DFT code, HSE06 single point with band energies (2 atoms, 6×6×6 k-mesh, bands at 1 k-point): 8 s on 16 vCPUs (AMD EPYC).", "Our DFT code, r²SCAN DFPT Γ-point phonons, permittivity and Born charges with their ground state (2 atoms, 7×7×7 k-mesh, 11×11×11 k-mesh for the density and further k-points of its own for the field's response): 56 s on 4 vCPUs (AMD EPYC).", "Our DFT code, r²SCAN DFPT Γ-point phonons with their ground state (2 atoms, 11×11×11 k-mesh): 16 s on 4 vCPUs (AMD EPYC).", "pydefect, finite-size charge corrections, 7 runs: 1 to 2 s each on 4 vCPUs (AMD EPYC), summing to 12 s.", "Its runs, timed or not, include those on the perfect crystal, and any on an element, but not those behind its hull of competing phases."]}}